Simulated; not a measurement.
{"formula": "BiI2Br", "space_group": "C2/m", "property": "relaxed structure and formation energy", "method": {"name": "r²SCAN+rVV10", "program": "dft", "known_error": "On layered crystals in our tests, it missed measured formation enthalpies by 0.08 eV per atom and volumes by 1.9% on average. Its competing phases and elements may have used any of our builds. Put on one zero, their energies agreed within 0.13 meV per atom in nine of ten, but about one magnetic run in fifty ended in another state."}, "notes": ["A learned potential took the relaxation's first steps, and DFT finished it. No distortion of lower symmetry was looked for, except any that an order of spins or orbitals brings, so the crystal may be unstable against one.", "The values with spin–orbit coupling rest on a further run, with no atom moved. All the others leave it out. In our tests on four compounds of Pb, formation energies lay 0.12 eV per atom below measured enthalpies on average without the coupling, and 0.03 below with it.", "The hull is built from a list of measured and predicted phases of these elements, in the same method. Most of those were relaxed by a learned potential and then loosely by DFT, which in a few left the potential's cell as it was.", "Without spin–orbit coupling, which lowers free atoms of Tl, Pb, Bi and Po, the cohesive energy is too high.", "Our list of phases has no other structure of this formula, so none was compared.", "Without spin–orbit coupling, the gap in r²SCAN+rVV10 of a compound of Pb, Bi or Po can be far wider than the real one, as it is in PbTe and Bi₂Te₃.", "With spin–orbit coupling a gap in r²SCAN+rVV10 is usually too narrow, so it needn't be nearer the real one than the gap without."], "values": {"formation_energy_eV_per_atom": -0.606, "energy_above_hull_meV_per_atom": 8, "cohesive_energy_eV_per_atom": 2.34, "band_gap_eV": 2.5, "gap_is_direct": false, "least_direct_gap_eV": 2.62, "density_g_per_cm3": 5.5, "volume_Å3_per_atom": 40.94, "magnetic_order": "none", "formation_energy_with_spin_orbit_eV_per_atom": -0.523, "band_gap_with_spin_orbit_eV": 1.56, "least_direct_gap_with_spin_orbit_eV": 1.69, "dimensions_of_bonding": 2, "is_polar": false, "nearest_neighbours_Å": {"Bi–Br": 2.91, "Bi–I": 3.06}, "neighbours": {"Bi": "2 Br at 2.91 Å and 4 I (2 at 3.06 and 2 at 3.09 Å) [BiBr₂I₄ octahedron]", "I": "2 Bi at 3.06 and 3.09 Å (89° apart)", "Br": "2 Bi at 2.91 Å (92° apart)"}, "lowest_mixture_of_other_formulas": [{"formula": "BiI3", "space_group": "R-3", "share_of_atoms": 0.667, "formation_energy_eV_per_atom": -0.513, "structure_is_from": "the Materials Project"}, {"formula": "BiBr3", "space_group": "C2/m", "share_of_atoms": 0.333, "formation_energy_eV_per_atom": -0.814, "structure_is_from": "the Materials Project"}], "energy_above_that_mixture_meV_per_atom": 8}, "structure": {"cell": {"a": 7.486, "b": 12.692, "c": 7.314, "beta": 109.47}, "sites": [["Bi", "4g", 0, 0.1646, 0], ["I", "8j", 0.2513, 0.1653, 0.7403], ["Br", "4i", 0.2279, 0, 0.2448]], "relaxed_in": "r²SCAN+rVV10", "before_relaxation": {"source": "a guess, made by putting other elements into another crystal's structure, and relaxing or resizing it with learned potentials", "space_group": "C2/m", "cell": {"a": 7.668, "b": 12.761, "c": 7.604, "beta": 109.17}, "sites": [["Bi", "4g", 0, 0.1651, 0], ["I", "8j", 0.2467, 0.169, 0.7476], ["Br", "4i", 0.219, 0, 0.2296]]}}, "notes_on_the_results": {"notes": ["Through its 4 I and 2 Br, Bi shares edges with 3 Bi.", "The strongest bonds, judged by their lengths, form layers, and the shortest contact between those is I–I at 4.12 Å.", "The formation energy is relative to rhombohedral Bi, solid I₂ and solid Br₂.", "No moments survive from a start with parallel spins.", "The band gap is indirect, from a point near k = (0.23, 0.01, 0.14) to the zone-boundary point k = (0, 0, 0.5). The least direct gap lies at a point near k = (0.25, 0.01, 0.18). Here k is in the reciprocal axes of the conventional cell."]}, "run_times": {"relaxation_and_ground_state": ["The learned potential PET-MAD, first guess at the structure, which DFT may not use (8 atoms): 12 s on 4 vCPUs (AMD EPYC).", "r²SCAN+rVV10 single point, 2 runs (8 atoms, 3×3×3 k-mesh): 10 s and 15 s (spin-polarised) on 4 vCPUs (Intel Xeon).", "r²SCAN+rVV10 relaxation (8 atoms, 3×3×3 k-mesh, 7 steps): 20 s on 4 vCPUs (Intel Xeon).", "r²SCAN+rVV10 relaxation (8 atoms, 5×5×5 k-mesh, 5 steps): 8 s on 16 vCPUs (AMD EPYC).", "r²SCAN+rVV10 single point with band energies (8 atoms, 30 k-points, bands at 78 k-points): 14 s on 16 vCPUs (Intel Xeon).", "r²SCAN+rVV10 single point with band energies, 2 runs (8 atoms, 30 k-points): 23 s (bands at 34 k-points) and 26 s (bands at 40 k-points) on 4 vCPUs (Intel Xeon).", "r²SCAN+rVV10+SOC single point with band energies, 2 runs (8 atoms, 3×3×3 k-mesh): 12 s (with a search for the band edges over many further k-points) and 15 s (bands at 13 k-points) on 16 vCPUs (Intel Xeon).", "Together these used 20 vCPU-minutes."]}}